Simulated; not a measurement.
{"formula": "AgAu2", "space_group": "P-3m1", "property": "plasma frequency and Fermi velocity", "method": {"name": "r²SCAN", "program": "The DFT code and BoltzTraP2 26.3.1", "known_error": "In our tests on 28 metals, its plasma frequencies missed the measured ones by 13% in the median and were mostly too high, most of all in the magnets Fe and FeSn, at 1.7 and 2.6 times the measured."}, "notes": ["BoltzTraP2 interpolated the bands from 432 irreducible k-points. The sums over the Fermi surface are at 300 K, without spin–orbit coupling. The plasma frequency is Drude's, unscreened. All electrons are taken to have one mean free path λ, which isn't calculated. Correlations that make electrons heavier are left out."], "values": {"plasma_frequency_eV": 8.4, "rms_fermi_velocity_1e5_m_per_s": 13.3, "resistivity_times_mean_free_path_1e-16_ohm_m2": 9.55, "lowest_plasma_frequency_eV": 8.37, "highest_plasma_frequency_eV": 8.47, "resistivity_times_mean_free_path_along_best_axis_1e-16_ohm_m2": 9.22, "resistivity_times_mean_free_path_along_worst_axis_1e-16_ohm_m2": 9.72}, "structure": {"cell": {"a": 4.642, "c": 2.824}, "sites": [["Ag", "1a", 0, 0, 0], ["Au", "2d", "1/3", "2/3", 0.3545]], "relaxed_in": "r²SCAN", "starting_structure": "a calculated one from the Alexandria database"}, "ground_state": {"method": "r²SCAN", "program": "dft", "energy_above_hull_meV_per_atom": 32, "magnetic_order": "none"}, "notes_on_the_results": {"notes": ["The plasma frequency is 8.37 eV in the ab plane and 8.47 along c, with a root mean square of 8.40. On their own k-mesh, these sums have 0.27 states per eV and atom at the Fermi level.", "The resistivity times λ is 9.72 × 10⁻¹⁶ Ω m² in the ab plane and 9.22 along c, with a harmonic mean of 9.55.", "The remaining notes are on the crystal's structure and ground state.", "Another structure of this formula, one from Alexandria in space group Immm, lies 28 meV per atom below the crystal."]}, "run_times": {"this_property": ["r²SCAN single point with band energies, 3 runs (3 atoms, 1,050 k-points): from 9 s (bands at 182 k-points) to 13 s (bands at 320 k-points) on 4 vCPUs (Intel Xeon), summing to 35 s.", "BoltzTraP2, band interpolation and Boltzmann transport, 2 runs (3 atoms, 3 bands): 8 s (432 irreducible k-points) and 10 s (182 irreducible k-points) on 4 vCPUs (AMD EPYC).", "Together these used 3.5 vCPU-minutes."]}}